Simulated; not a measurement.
{"formula": "La3Ga5Al6", "space_group": "Pmmn", "property": "electric field gradients and quadrupole couplings", "method": {"name": "r²SCAN", "program": "dft", "known_error": "In our tests on 74 crystals, 83 quadrupole couplings of various elements lay typically 10% from the measured ones, and within 25% four times in five, though small ones can be far off."}, "notes": ["The gradients are for atoms at rest. Vzz is the tensor's principal value of largest size. A coupling is the size of eQVzz/h, for the isotope's tabulated quadrupole moment Q (Stone, IAEA, INDC(NDS)-0833, 2021). A site's number counts its element's sites in the structure's order."], "caution": "Some of these results are doubtful; see the notes after them.", "structure": {"origin_choice": 2, "cell": {"a": 4.271, "b": 12.876, "c": 10.693}, "sites": [["La", "2a", 0.25, 0.25, 0.2436], ["La", "4e", 0.25, 0.5857, 0.2495], ["Ga", "2a", 0.25, 0.25, 0.6486], ["Ga", "4e", 0.25, 0.1116, 0.982], ["Ga", "4e", 0.25, 0.5812, 0.6435], ["Al", "2b", 0.25, 0.75, 0.0176], ["Al", "2b", 0.25, 0.75, 0.5036], ["Al", "4e", 0.25, 0.0859, 0.4988], ["Al", "4e", 0.25, 0.5755, 0.8844]], "relaxed_in": "r²SCAN", "starting_structure": "a calculated one from the Alexandria database"}, "values": {"sites": {"La1": {"Vzz_1e21_V_per_m2": 2.15, "asymmetry": 0.94, "isotope": "139La", "quadrupole_coupling_size_MHz": 10.7, "highest_NQR_line_MHz": 2.08}, "La2": {"Vzz_1e21_V_per_m2": 4.49, "asymmetry": 0.14, "isotope": "139La", "quadrupole_coupling_size_MHz": 22.4, "highest_NQR_line_MHz": 4.78}, "Ga1": {"Vzz_1e21_V_per_m2": 3.96, "asymmetry": 0.15, "isotope": "69Ga", "quadrupole_coupling_size_MHz": 16.4, "highest_NQR_line_MHz": 8.23}, "Ga2": {"Vzz_1e21_V_per_m2": 6.14, "asymmetry": 0.59, "isotope": "69Ga", "quadrupole_coupling_size_MHz": 25.4, "highest_NQR_line_MHz": 13.4}, "Ga3": {"Vzz_1e21_V_per_m2": 1.64, "asymmetry": 0.02, "isotope": "69Ga", "quadrupole_coupling_size_MHz": 6.77, "highest_NQR_line_MHz": 3.38}, "Al1": {"Vzz_1e21_V_per_m2": -2.38, "asymmetry": 0.5, "Vzz_axis": "along c", "isotope": "27Al", "quadrupole_coupling_size_MHz": 8.43, "highest_NQR_line_MHz": 2.42}, "Al2": {"Vzz_1e21_V_per_m2": -1.47, "asymmetry": 0.24, "Vzz_axis": "along c", "isotope": "27Al", "quadrupole_coupling_size_MHz": 5.19, "highest_NQR_line_MHz": 1.54}, "Al3": {"Vzz_1e21_V_per_m2": -1.52, "asymmetry": 0.1, "Vzz_axis": "at 55° to its shortest bond (to Ga)", "isotope": "27Al", "quadrupole_coupling_size_MHz": 5.39, "highest_NQR_line_MHz": 1.61}, "Al4": {"Vzz_1e21_V_per_m2": 0.7, "asymmetry": 0.08, "Vzz_axis": "towards a neighbouring Ga", "isotope": "27Al", "quadrupole_coupling_size_MHz": 2.49, "highest_NQR_line_MHz": 0.746}}}, "ground_state": {"method": "r²SCAN", "program": "dft", "energy_above_hull_meV_per_atom": 36, "magnetic_order": "none"}, "notes_on_the_results": {"notes": ["At Al4, a coarser mesh of k-points changes the gradient by 6%.", "By Löwdin's projections, Al1's p orbital along the axis of Vzz holds 0.83 electrons, and the two across it 0.64 each on average; Al2's p orbital along the axis of Vzz holds 0.74 electrons, and the two across it 0.64 each on average; Al3's p orbital along the axis of Vzz holds 0.74 electrons, and the two across it 0.64 each on average. These counts move charge from anions to cations, so they compare only between sites with like neighbours, and to about 0.03 electron. In our tests an imbalance of under 0.2 electron followed the gradient poorly.", "At La1, La2, Ga1, Ga2 and Ga3, a coarser mesh of k-points may change the gradient by up to a quarter, or by 0.04 × 10²¹ V/m² where it is small.", "Where the asymmetry is near 1, Vzz's sign and axis say little.", "The remaining notes are on the crystal's structure and ground state.", "The crystal's relaxation moved far from the starting structure."]}, "run_times": {"this_property": ["r²SCAN single point with electric field gradients, 2 runs (28 atoms): 12 s (96 k-points) and 18 s (162 k-points) on 16 vCPUs (AMD EPYC).", "r²SCAN single point (28 atoms, 162 k-points): 22 s on 16 vCPUs (AMD EPYC).", "Together these used 14 vCPU-minutes."]}}